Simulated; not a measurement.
{"formula": "Ti4NbN5", "space_group": "C2/m", "property": "relaxed structure and formation energy", "method": {"name": "r²SCAN", "program": "dft", "known_error": "On compounds other than oxides and halides in our tests, it missed measured formation enthalpies by 0.06 eV per atom and volumes by 1.6% on average. Its competing phases and elements may have used any of our builds. Put on one zero, their energies agreed within 0.13 meV per atom in nine of ten, but about one magnetic run in fifty ended in another state."}, "notes": ["A learned potential took the relaxation's first steps, and DFT finished it. No distortion of lower symmetry was looked for, except any that an order of spins or orbitals brings, so the crystal may be unstable against one.", "The hull is built from a list of measured and predicted phases of these elements, in the same method. Most of those were relaxed by a learned potential and then loosely by DFT, which in a few left the potential's cell as it was.", "In our tests the cohesive energies of 22 transition metals missed by 0.4 eV per atom on average, and a compound carries its elements' errors in proportion.", "The states at the Fermi level are averaged over about 0.1 eV.", "A label such as Ti1 counts that element's sites, in the structure's order.", "The formation energy is relative to ω-Ti (lower in r²SCAN than its usual form), bcc Nb and N₂ molecules.", "Our list of phases has no other structure of this formula, so none was compared."], "values": {"formation_energy_eV_per_atom": -1.78, "energy_above_hull_meV_per_atom": 42, "cohesive_energy_eV_per_atom": 6.69, "band_gap_eV": 0.0, "states_at_fermi_level_per_eV_per_atom": 0.41, "unenhanced_sommerfeld_coefficient_mJ_per_K2_per_mol_of_atoms": 0.97, "density_g_per_cm3": 6.04, "volume_Å3_per_atom": 9.74, "magnetic_order": "none", "dimensions_of_bonding": 3, "is_polar": false, "nearest_neighbours_Å": {"Ti–N": 2.09, "Nb–N": 2.18}, "neighbours": {"Ti1": "6 N (2 at 2.10, 2 at 2.12 and 2 at 2.14 Å), 3 Nb (2 at 3.00 and 1 at 3.05 Å) and 9 Ti (5 at 3.01, 2 at 3.03 and 2 at 3.04 Å) [TiN₆ octahedron]", "Ti2": "6 N (1 at 2.09 and 5 at 2.13 Å), 10 Ti (7 at 3.01, 1 at 3.02 and 2 at 3.03 Å) and 2 Nb at 3.03 Å [TiN₆ octahedron]", "Nb": "6 N (2 at 2.18 and 4 at 2.19 Å), 10 Ti (4 at 3.00, 4 at 3.03 and 2 at 3.05 Å) and 2 Nb at 3.01 Å [NbN₆ octahedron, angles 87 to 93°]", "N1": "6 Ti (4 at 2.13 and 2 at 2.14 Å)", "N2": "5 Ti (1 at 2.09, 2 at 2.12 and 2 at 2.13 Å) and 1 Nb at 2.18 Å", "N3": "4 Ti (2 at 2.10, 1 at 2.13 and 1 at 2.14 Å) and 2 Nb at 2.19 Å"}, "lowest_mixture_of_other_formulas": [{"formula": "TiN", "space_group": "Fm-3m", "share_of_atoms": 0.8, "formation_energy_eV_per_atom": -1.943, "structure_is_from": "the Materials Project"}, {"formula": "NbN", "space_group": "P-62m", "share_of_atoms": 0.2, "formation_energy_eV_per_atom": -1.338, "structure_is_by_analogy": true}], "energy_above_that_mixture_meV_per_atom": 42}, "structure": {"cell": {"a": 10.027, "b": 3.013, "c": 7.416, "beta": 119.63}, "sites": [["Ti", "4i", 0.2017, 0, 0.7991], ["Ti", "4i", 0.3998, 0, 0.5993], ["Nb", "2a", 0, 0, 0], ["N", "2c", 0, 0, 0.5], ["N", "4i", 0.2037, 0, 0.3063], ["N", "4i", 0.3955, 0, 0.1059]], "relaxed_in": "r²SCAN", "before_relaxation": {"source": "a calculated one from the Alexandria database", "space_group": "C2/m", "cell": {"a": 10.072, "b": 3.043, "c": 7.441, "beta": 119.67}, "sites": [["Ti", "4i", 0.2026, 0, 0.7993], ["Ti", "4i", 0.4, 0, 0.6001], ["Nb", "2a", 0, 0, 0], ["N", "2c", 0, 0, 0.5], ["N", "4i", 0.2045, 0, 0.3076], ["N", "4i", 0.3948, 0, 0.1062]]}}, "notes_on_the_results": {"notes": ["Through its 6 N, Ti1 shares edges with 9 Ti and 3 Nb, and corners with 4 Ti (Ti–N–Ti 175 to 180°) and 2 Nb. Through its 6 N, Ti2 shares edges with 10 Ti and 2 Nb, and corners with 5 Ti (Ti–N–Ti 175 to 180°) and 1 Nb. Through its 6 N, Nb shares edges with 10 Ti and 2 Nb, and corners with 6 Ti.", "No lower state came from starting with parallel or opposed spins."]}, "run_times": {"relaxation_and_ground_state": ["The learned potential PET-MAD, first guess at the structure, which DFT may not use (10 atoms): 15 s on 4 vCPUs (AMD EPYC).", "r²SCAN single point, 3 runs (10 atoms): from 7 s to 12 s (both of those: 400 k-points, light settings) on 4 vCPUs (AMD EPYC), summing to 27 s.", "r²SCAN single point, 10 runs: from 7 s (10 atoms, 400 k-points, spin-polarised, light settings) to 17 s (20 atoms, 200 k-points, spin-polarised, light settings) on 16 vCPUs (AMD EPYC), summing to 1.8 min.", "r²SCAN relaxation, 2 runs (10 atoms): 11 s (400 k-points, 5 steps) and 17 s (960 k-points, 4 steps) on 16 vCPUs (AMD EPYC).", "r²SCAN single point with band energies (10 atoms, 480 k-points, bands at 614 k-points): 12 s on 16 vCPUs (AMD EPYC).", "Together these used 42 vCPU-minutes."]}}